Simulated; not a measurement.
{"formula": "LaAlO3", "space_group": "R-3c", "property": "a dopant's or impurity's charge states, levels and formation energy", "of": {"defect": "Cd on La's site"}, "series": ["Guests on La's site in LaAlO3 (R-3c)", "Cd on La's site in different crystals"], "results": {"r²SCAN": {"method": {"name": "r²SCAN supercell at one k-point, searched from several starting structures in PBEsol, corrected for its size, and set against HSE06's band edges, with the energies of the states that are stable or nearly so from a larger supercell of 200 atoms", "program": "VASP 6.6.1 for the supercells and the alignment of the band edges, and our DFT code for the host's permittivities, gap in HSE06 and competing phases, with our own scripts for the search, the relaxations and the size correction", "known_error": "As it's run here, 23 levels of single acceptors were 0.20 eV from measured ones on average, or 48% of their mean depth, and mostly too deep. It gave no value for 1 more, which may be the harder ones. The tests of the method as it's run here weren't blind: the calculation, and our rules for which values count, were refined after results on those cases had been seen, though nothing was fitted to them. With earlier builds and no larger supercell, a blind test missed our pass mark on 15 acceptors, whose depths were 0.20 eV from measured ones on average (75% of the mean depth), and mostly too large. Localised holes have come out as much as 0.8 eV too deep, which for Zn in Ga₂O₃ was 108% of the measured depth. Formation energies were checked only for 8 interstitial 3d metals in Si, and were 0.43 eV (16%) from measured ones on average, and mostly too low.", "formation_energies": "They are VASP's, all lowered by 0.10 eV, which is our DFT code's difference from it on single points at a charge of −1, each with its own elements. That is because VASP's PAW files here are lighter."}, "values": {"host_band_gap_in_HSE06_eV": 5.32, "stable_charges": [1, 0, -1, -2, -3], "transition_levels": [{"charges": "+1/0", "above_valence_band_eV": null, "below_conduction_band_eV": null}, {"charges": "0/-1", "rests_on": "the carrier's orbital in the distorted cell without it, which avoids self-interaction", "above_valence_band_eV": 0.63, "below_conduction_band_eV": 4.69, "kind": "hole localised at the defect"}, {"charges": "-1/-2", "above_valence_band_eV": 4.88, "below_conduction_band_eV": 0.44}, {"charges": "-2/-3", "above_valence_band_eV": 5.16, "below_conduction_band_eV": 0.16}], "formation_energy_with_fermi_level_at_valence_band_top_eV": {"+1": 1.81, "0": 2.06, "-1": 2.69, "-2": 7.57, "-3": 12.73}, "formation_energy_with_fermi_level_in_mid_gap_eV": 0.03, "growth_for_these_energies": {"favours_the_defect": "most", "chemical_potentials_from_elements_at_0_K_eV": {"Cd": -1.42, "La": -8.14}, "in_equilibrium_with": ["O₂ gas at 1000 K and 1 bar", "solid CdO from the Materials Project", "solid Al₂O₃ from the Materials Project"]}, "unpaired_electrons": {"+1": 0, "0": 1, "-1": 0, "-2": 1, "-3": 0}, "capture_of_a_carrier": {"charge_before": 0, "captures": "electron", "zero_phonon_line_eV": 4.69, "relaxation_energy_eV": 1.0, "mean_phonon_energy_meV": 59, "huang_rhys_factor": 16.9, "emission_peak_if_radiative_eV": 3.69, "emission_width_at_300_K_eV": 0.63}, "further_charges_may_be_stable": true}, "bader_charges": {"method": "Bader's partition of r²SCAN's density in our DFT code, on VASP's structures and spins, in units of e. They are usually much smaller than formal charges.", "by_the_cell's_charge": {"+1": {"guest": 1.36, "atom_that_it_replaces": 2.15, "nearest_neighbours": [{"element": "O", "count": 8, "mean_charge": -1.47, "in_the_perfect_crystal": -1.58}]}, "−1": {"guest": 1.34, "atom_that_it_replaces": 2.15, "nearest_neighbours": [{"element": "O", "count": 12, "mean_charge": -1.58, "in_the_perfect_crystal": -1.58}]}, "−2": {"guest": 0.78, "atom_that_it_replaces": 2.15, "nearest_neighbours": [{"element": "O", "count": 12, "mean_charge": -1.59, "in_the_perfect_crystal": -1.58}]}, "−3": {"guest": 0.22, "atom_that_it_replaces": 2.15, "nearest_neighbours": [{"element": "Al", "count": 8, "mean_charge": 2.6, "in_the_perfect_crystal": 2.6}, {"element": "O", "count": 12, "mean_charge": -1.6, "in_the_perfect_crystal": -1.58}]}}}, "second_code": {"method": "Our DFT code repeated the stable states in r²SCAN as single points on VASP's structures and spins, with its own PAW files and its own energies of the elements. It then searched each for a lower electronic state, with the spin free and the atoms held. The structures, the band edges, any change in a larger supercell and any hydrogen-like estimate are taken from the first calculation, so those aren't checked. For a localised carrier only the closed shell at its structure was repeated, since its energy is taken from that.", "levels_above_valence_band": {"(0/−1)": {"VASP_eV": 0.63, "dft_eV": 0.62, "difference_as_percent_of_the_gap": -0.2}, "(−1/−2)": {"VASP_eV": 4.88, "dft_eV": 4.89, "difference_as_percent_of_the_gap": 0.3}, "(−2/−3)": {"VASP_eV": 5.16, "dft_eV": 5.16, "difference_as_percent_of_the_gap": 0.0}}, "formation_energy_from_the_elements_in_mid_gap": {"VASP_eV": 6.86, "dft_eV": 6.75, "difference_as_percent": -1.5}, "search_by_charge": {"+1": "It found no state more than 0.05 eV lower.", "−1": "It found no state more than 0.05 eV lower.", "−2": "It found no state more than 0.05 eV lower.", "−3": "It found no state more than 0.05 eV lower."}}, "g0w0": {"method": "Our DFT code ran G₀W₀ from r²SCAN, without spin–orbit coupling, on the host's own cell, with a k-mesh of 3×3×3, and on the defect's closed shells, with the supercell's 80 sites and one k-point. A closed shell's quasiparticle gives the level with the atoms held, and our own code corrects that for the cell's size, taking its charge as a point. VASP's energy of the relaxation that follows is added where an electron leaves, and subtracted where one arrives. A level that takes several electrons at once is the mean of its steps. These levels weren't converged in the cell's size or checked against measurements, and a d or f level can depend strongly on the functional from which G₀W₀ starts.", "host's_gap_eV": 5.89, "levels": {"(−1/−2)": {"r²SCAN's_level_as_percent_of_HSE06's_gap": 92, "G₀W₀'s_level_above_its_valence_band_eV": 5.16, "as_percent_of_its_gap": 88, "steps": [{"from_charge": -1, "to_charge": -2, "G₀W₀'s_level_with_the_atoms_held_eV": 6.21, "r²SCAN's_relaxation_energy_in_the_first_supercell_eV": 0.97, "change_in_a_larger_supercell_eV": -0.09}]}, "(−2/−3)": {"r²SCAN's_level_as_percent_of_HSE06's_gap": 97, "G₀W₀'s_level_above_its_valence_band_eV": 5.45, "as_percent_of_its_gap": 93, "steps": [{"from_charge": -3, "to_charge": -2, "G₀W₀'s_level_with_the_atoms_held_eV": 4.72, "r²SCAN's_relaxation_energy_in_the_first_supercell_eV": 0.83, "change_in_a_larger_supercell_eV": -0.1}]}}}}, "HSE06": {"method": {"name": "HSE06 supercell at one k-point, with the atoms relaxed from where r²SCAN left them after a search in PBEsol, and corrected for its size, with r²SCAN's changes of energy in a larger supercell of 200 atoms", "program": "Our DFT code, after the semilocal runs in VASP 6.6.1, with our own scripts for the search, the relaxations and the size correction", "known_error": "As it's run here, 22 levels of single acceptors were 0.12 eV from measured ones on average, or 29% of their mean depth. It gave no value for 2 more, which may be the harder ones. The tests of the method as it's run here weren't blind: the calculation, and our rules for which values count, were refined after results on those cases had been seen, though nothing was fitted to them. It usually binds a localised hole less deeply than the study in r²SCAN does."}, "values": {"host_band_gap_eV": 5.48, "stable_charges": [1, -1, -2, -3], "transition_levels": [{"charges": "+1/-1", "above_valence_band_eV": 0.57, "below_conduction_band_eV": 4.91}, {"charges": "-1/-2", "above_valence_band_eV": 4.93, "below_conduction_band_eV": 0.55}, {"charges": "-2/-3", "above_valence_band_eV": 5.17, "below_conduction_band_eV": 0.31}], "further_charges_may_be_stable": true}}, "DD-RSH-CAM": {"method": {"name": "DD-RSH-CAM supercell at one k-point, with the atoms relaxed from where r²SCAN left them after a search in PBEsol, and corrected for its size, with r²SCAN's changes of energy in a larger supercell of 200 atoms", "program": "Our DFT code, after the semilocal runs in VASP 6.6.1, with our own scripts for the search, the relaxations and the size correction", "known_error": "As it's run here, 20 levels of single acceptors were 0.53 eV from measured ones on average, or 122% of their mean depth, and mostly too deep. We count that as a miss. It gave no value for 4 more, which may be the harder ones. The tests of the method as it's run here weren't blind: the calculation, and our rules for which values count, were refined after results on those cases had been seen, though nothing was fitted to them. Localised holes have come out over 1 eV too deep, which for Li in MgO is over 150% of the measured depth."}, "values": {"host_band_gap_eV": 6.42, "stable_charges": [1, -1, -2, -3], "transition_levels": [{"charges": "+1/-1", "above_valence_band_eV": 1.36, "below_conduction_band_eV": 5.06}, {"charges": "-1/-2", "above_valence_band_eV": 5.66, "below_conduction_band_eV": 0.76}, {"charges": "-2/-3", "above_valence_band_eV": 5.94, "below_conduction_band_eV": 0.48}], "further_charges_may_be_stable": true}}}, "formation_energy_from_the_elements_in_mid_gap": {"about": "The guest comes from its element at 0 K, and any atom that it replaces returns to its own, so no compound limits their chemical potentials. The Fermi level is in the middle of HSE06's gap, and each method has its own lowest charge there. The elements have r²SCAN's structures and magnetic orders in each method, but for weak moments and moves worth under 0.05 eV, and any change that r²SCAN found in a larger supercell is added in each. Unless it's noted otherwise, the r²SCAN and rev-vdW-DF2 values are VASP's, shifted by our DFT code's difference from it on single points in r²SCAN. The HSE06 value comes from the same code and supercells as its levels, with no dispersion forces. The rev-vdW-DF2 value comes from single points in VASP on r²SCAN's structures and spins, at each charge within 0.5 eV of the lowest in r²SCAN. HSE06's and rev-vdW-DF2's formation energies haven't been checked against measurements. HSE06's value rests on elemental La, and a hybrid is poorly suited to a metal with partly filled d bands.", "r²SCAN": {"program": "VASP, shifted towards our DFT code", "charge": -1, "energy_eV": 6.75}, "HSE06": {"program": "our DFT code", "charge": -1, "energy_eV": 6.77, "by_charge_with_fermi_level_at_valence_band_top_eV": {"+1": 8.38, "−1": 9.51, "−2": 14.44, "−3": 19.6}}, "rev-vdW-DF2": {"program": "VASP, shifted towards our DFT code", "charge": -1, "energy_eV": 6.56}, "agreement": {"on_the_sign": "they agree", "spread_eV": 0.21, "spread_as_percent_of_the_mean_size": 3}}, "explaining_quantities": {"about": "These are for the first supercell, and the charges that came out stable, except those whose energy is only an estimate. Each functional relaxes from the last one's structure, and stops once it's predicted to gain under 8 meV more (16 in r²SCAN, after its first step), so distances may be a few hundredths of an Å off its own minimum, or still the last one's. One k-point can split bonds that should be equal, by as much as 6% for a soft centre in a narrow gap, and so a splitting of that size doesn't show a real distortion. A guest's move off its site may be false too. Orbitals are Kohn–Sham ones at the supercell's one k-point, which misses the band edges, and count from that functional's own valence-band top with no correction for the cell's charge, so they aren't transition levels. The nearest atoms needn't all be bonded.", "host_band_edges_on_r²SCAN's_structure_with_the_mean_potentials_aligned": {"r²SCAN": {"valence_band_top_eV": 0.0, "conduction_band_bottom_eV": 4.39}, "HSE06": {"valence_band_top_eV": -0.78, "conduction_band_bottom_eV": 4.54}}, "host_static_permittivity_in_r²SCAN_principal_values": [26.1, 26.1, 29.2], "r²SCAN": {"moments_and_shares": "within VASP's atomic spheres", "nearest_atoms_of_the_replaced_atom_Å": {"O": [2.52, 2.52, 2.52, 2.68, 2.68, 2.68, 2.68, 2.68, 2.68, 2.84, 2.85, 2.85]}, "by_charge": {"+1": {"nearest_atoms_Å": {"O": [2.24, 2.37, 2.4, 2.42, 2.55, 2.59, 2.65, 2.71, 2.94, 2.96, 3.06], "Al": [2.97]}, "guest_off_its_site_Å": 0.36, "largest_move_of_a_host_atom_Å": 1.19, "the_cell's_moment_μB": 0, "highest_filled_orbital": {"eV": -0.12, "percent_on_the_guest": 0}, "lowest_empty_orbital": {"eV": 3.05, "percent_on_the_guest": 1}}, "0": {"nearest_atoms_Å": {"O": [2.38, 2.39, 2.49, 2.64, 2.65, 2.68, 2.7, 2.81, 2.85, 2.85, 2.92, 3.0]}, "guest_off_its_site_Å": 0.11, "largest_move_of_a_host_atom_Å": 0.11, "percent_of_the_trapped_carrier_on_the_guest": 1}, "-1": {"nearest_atoms_Å": {"O": [2.41, 2.41, 2.42, 2.71, 2.72, 2.73, 2.74, 2.75, 2.77, 2.91, 2.91, 2.93]}, "guest_off_its_site_Å": 0.02, "largest_move_of_a_host_atom_Å": 0.11, "the_cell's_moment_μB": 0, "highest_filled_orbital": {"eV": -0.08, "percent_on_the_guest": 0}, "lowest_empty_orbital": {"eV": 4.45, "percent_on_the_guest": 49}}, "-2": {"nearest_atoms_Å": {"O": [2.64, 2.65, 2.65, 2.76, 2.76, 2.77, 2.77, 2.79, 2.79, 2.89, 2.89, 2.91]}, "guest_off_its_site_Å": 0.01, "largest_move_of_a_host_atom_Å": 0.13, "the_cell's_moment_μB": 1, "moment_on_the_guest_μB": 0.4, "highest_filled_orbital": {"eV": 3.65, "percent_on_the_guest": 55}, "lowest_empty_orbital": {"eV": 4.4, "percent_on_the_guest": 52}}, "-3": {"nearest_atoms_Å": {"O": [2.75, 2.75, 2.75, 2.82, 2.82, 2.83, 2.83, 2.83, 2.83, 2.91, 2.91, 2.93]}, "guest_off_its_site_Å": 0.01, "largest_move_of_a_host_atom_Å": 0.23, "the_cell's_moment_μB": 0, "highest_filled_orbital": {"eV": 3.98, "percent_on_the_guest": 53}, "lowest_empty_orbital": {"eV": 4.86, "percent_on_the_guest": 0}}}}, "HSE06": {"moments_and_shares": "Hirshfeld's and Voronoi's, in our DFT code", "nearest_atoms_of_the_replaced_atom_Å": {"O": [2.49, 2.49, 2.5, 2.68, 2.68, 2.69, 2.69, 2.69, 2.69, 2.86, 2.88, 2.88]}, "by_charge": {"+1": {"nearest_atoms_Å": {"O": [2.34, 2.38, 2.39, 2.56, 2.61, 2.67, 2.71, 2.93, 2.98], "Al": [2.96, 3.08]}, "guest_off_its_site_Å": 0.37, "largest_move_of_a_host_atom_Å": 1.21, "the_cell's_moment_μB": 0, "highest_filled_orbital": {"eV": -0.12, "percent_on_the_guest": 0}, "lowest_empty_orbital": {"eV": 5.03, "percent_on_the_guest": 3}}, "-1": {"nearest_atoms_Å": {"O": [2.38, 2.38, 2.38, 2.72, 2.74, 2.74, 2.76, 2.77, 2.79, 2.93, 2.93, 2.95]}, "guest_off_its_site_Å": 0.02, "largest_move_of_a_host_atom_Å": 0.12, "the_cell's_moment_μB": 0, "highest_filled_orbital": {"eV": -0.08, "percent_on_the_guest": 0}, "lowest_empty_orbital": {"eV": 5.68, "percent_on_the_guest": 42}}, "-2": {"nearest_atoms_Å": {"O": [2.63, 2.64, 2.64, 2.77, 2.77, 2.78, 2.78, 2.81, 2.81, 2.91, 2.91, 2.93]}, "guest_off_its_site_Å": 0.02, "largest_move_of_a_host_atom_Å": 0.15, "the_cell's_moment_μB": 1, "moment_on_the_guest_μB": 0.51, "highest_filled_orbital": {"eV": 4.04, "percent_on_the_guest": 49}, "lowest_empty_orbital": {"eV": 5.52, "percent_on_the_guest": 47}}, "-3": {"nearest_atoms_Å": {"O": [2.76, 2.76, 2.76, 2.84, 2.84, 2.84, 2.84, 2.85, 2.85, 2.93, 2.93, 2.95]}, "guest_off_its_site_Å": 0.01, "largest_move_of_a_host_atom_Å": 0.27, "the_cell's_moment_μB": 0, "highest_filled_orbital": {"eV": 4.39, "percent_on_the_guest": 50}, "lowest_empty_orbital": {"eV": 6.06, "percent_on_the_guest": 0}}}}, "DD-RSH-CAM": {"moments_and_shares": "Hirshfeld's and Voronoi's, in our DFT code", "nearest_atoms_of_the_replaced_atom_Å": {"O": [2.5, 2.51, 2.51, 2.68, 2.68, 2.68, 2.69, 2.69, 2.69, 2.86, 2.86, 2.87]}, "by_charge": {"+1": {"nearest_atoms_Å": {"O": [2.25, 2.35, 2.39, 2.39, 2.55, 2.61, 2.69, 2.71, 2.94, 2.99], "Al": [2.96, 3.08]}, "guest_off_its_site_Å": 0.37, "the_cell's_moment_μB": 0, "highest_filled_orbital": {"eV": -0.12, "percent_on_the_guest": 0}, "lowest_empty_orbital": {"eV": 6.45, "percent_on_the_guest": 6}}, "-1": {"nearest_atoms_Å": {"O": [2.39, 2.39, 2.4, 2.71, 2.74, 2.74, 2.75, 2.76, 2.78, 2.92, 2.93, 2.94]}, "guest_off_its_site_Å": 0.02, "largest_move_of_a_host_atom_Å": 0.12, "the_cell's_moment_μB": 0, "highest_filled_orbital": {"eV": -0.08, "percent_on_the_guest": 0}, "lowest_empty_orbital": {"eV": 6.76, "percent_on_the_guest": 42}}, "-2": {"nearest_atoms_Å": {"O": [2.64, 2.65, 2.65, 2.78, 2.78, 2.78, 2.78, 2.81, 2.81, 2.91, 2.91, 2.92]}, "guest_off_its_site_Å": 0.01, "largest_move_of_a_host_atom_Å": 0.14, "the_cell's_moment_μB": 1, "moment_on_the_guest_μB": 0.51, "highest_filled_orbital": {"eV": 4.43, "percent_on_the_guest": 50}, "lowest_empty_orbital": {"eV": 6.63, "percent_on_the_guest": 48}}, "-3": {"nearest_atoms_Å": {"O": [2.76, 2.77, 2.77, 2.84, 2.84, 2.84, 2.85, 2.85, 2.85, 2.93, 2.93, 2.95]}, "guest_off_its_site_Å": 0.01, "largest_move_of_a_host_atom_Å": 0.26, "the_cell's_moment_μB": 0, "highest_filled_orbital": {"eV": 4.82, "percent_on_the_guest": 50}, "lowest_empty_orbital": {"eV": 7.09, "percent_on_the_guest": 0}}}}}, "structure": {"host": {"relaxed_in": "r²SCAN", "relaxed_by": "our DFT code", "cell": {"a": 5.369, "c": 13.111}, "sites": [["La", "6a", 0, 0, 0.25], ["Al", "6b", 0, 0, 0], ["O", "18e", 0.47, 0, 0.25]], "starting_structure": "a measured one from the Crystallography Open Database"}, "defect_in_r²SCAN": {"supercell_vectors_Å": [[-5.369, 3.1, 8.74], [-5.369, -3.1, -8.74], [0.0, -6.199, 8.74]], "the_16_nearest_atoms_from_the_guest_by_charge_Å": {"+1": [["O", 1.99, 0.22, 0.99], ["O", -0.96, -2.15, 0.19], ["O", -1.12, -0.63, -2.03], ["O", -0.94, 2.22, 0.19], ["O", -2.55, 0.03, 0.15], ["O", 0.5, 1.58, -1.99], ["O", 1.62, -0.84, -1.92], ["O", -1.13, 0.64, 2.38], ["O", 1.59, 0.88, 2.31], ["O", 0.48, -1.59, 2.45], ["Al", -2.38, -1.52, -0.92], ["O", 1.75, -2.5, 0.15], ["Al", 0.33, 0.03, -3.06], ["Al", -2.35, 1.55, 1.27], ["O", 1.77, 2.67, 0.26], ["Al", 0.32, 3.12, -0.9]], "0": [["O", -1.15, -2.08, 0.09], ["O", -1.13, 2.11, 0.11], ["O", 2.49, 0.04, 0.11], ["O", -1.4, -0.61, -2.15], ["O", 1.32, -0.92, -2.11], ["O", 0.25, 1.59, -2.14], ["O", 1.3, 0.88, 2.2], ["O", -1.42, 0.62, 2.34], ["O", -2.85, 0.02, 0.08], ["O", 0.23, -1.59, 2.36], ["O", 1.52, -2.49, 0.12], ["O", 1.55, 2.56, 0.08], ["Al", -2.6, -1.51, -0.99], ["Al", 0.07, 0.02, -3.17], ["Al", -2.59, 1.54, 1.18], ["Al", 0.07, 3.08, -1.0]], "-1": [["O", -1.2, -2.09, -0.01], ["O", -1.2, 2.09, -0.02], ["O", 2.42, 0.0, 0.0], ["O", 0.19, -1.55, 2.21], ["O", -1.44, 0.64, 2.22], ["O", -1.44, -0.61, -2.24], ["O", 1.28, -0.93, -2.24], ["O", 1.28, 0.96, 2.23], ["O", 0.19, 1.59, -2.25], ["O", -2.91, 0.0, 0.0], ["O", 1.46, -2.52, -0.02], ["O", 1.46, 2.53, -0.01], ["Al", 0.01, -3.06, 1.07], ["Al", -2.65, -1.52, -1.09], ["Al", -2.65, 1.54, 1.07], ["Al", 2.66, -1.53, -1.09]], "-2": [["O", -1.32, -2.29, 0.0], ["O", -1.32, 2.3, -0.01], ["O", 2.65, 0.0, 0.01], ["O", -1.45, -0.66, -2.26], ["O", 0.15, -1.59, 2.26], ["O", -1.45, 0.69, 2.26], ["O", 1.33, -0.91, -2.26], ["O", 1.33, 0.94, 2.27], ["O", 0.15, 1.62, -2.27], ["O", -2.89, 0.0, 0.01], ["O", 1.45, -2.5, -0.01], ["O", 1.46, 2.52, 0.0], ["Al", 0.01, 0.01, 3.26], ["Al", -2.66, -1.54, -1.09], ["Al", 0.0, -3.07, 1.09], ["Al", 0.01, 0.01, -3.26]], "-3": [["O", -1.37, -2.38, 0.0], ["O", -1.37, 2.39, 0.01], ["O", 2.75, 0.01, -0.01], ["O", -1.48, 0.71, 2.3], ["O", 1.35, -0.92, -2.3], ["O", 1.36, 0.93, 2.3], ["O", 0.13, -1.63, 2.31], ["O", -1.48, -0.71, -2.31], ["O", 0.13, 1.64, -2.3], ["O", 1.46, -2.52, 0.01], ["O", -2.91, 0.01, -0.01], ["O", 1.47, 2.54, 0.0], ["Al", 0.01, 0.01, 3.26], ["Al", 0.0, 0.01, -3.26], ["Al", -2.66, 1.55, 1.08], ["Al", -2.67, -1.54, -1.09]]}}}, "notes": {"on all the methods": ["Charges from +1 to −3 were calculated, in a supercell of 80 atoms whose images lie 10.7 Å apart. There, at one mean-value k-point, away from Γ, VASP relaxed 51 defect structures with PBEsol, and then, with r²SCAN, the best at each charge that the defect held. A relaxation stops, often at its first step in the second functional, once it is predicted to gain under 4 meV more in the first or 8 meV in the second (16 after its first step), and that gain is counted. One that runs out of steps may have up to 50 meV left. The size correction (after Kumagai and Oba) uses a static permittivity of 26 to 29 by axis. Of the structures in PBEsol, 24 began from random distortions, at charges of +1, −1, −2 and −3, and twelve of these came to no usable end. Where PBEsol left other forms near the best there, the lowest few were relaxed in r²SCAN too. Last, two in PBEsol began from the best structure of a nearby charge. That stage found no clearly lower state that is counted.", "The search didn't go past a charge of +1, at which two O are bonded to each other. Such a state can often take a further hole, so a higher charge may be stable.", "This Cd has no valence electron left to give once the defect's charge is −1, so at +1 the further holes are on the host's atoms.", "Only the nearest neighbours are listed, so longer bonds may be left out.", "Every value leaves out spin–orbit coupling, which in r²SCAN hardly changes the host's gap.", "The host was relaxed with its symmetry kept. On a coarser k-mesh that both codes took, VASP's gap with the supercell's PAW files differs from our DFT code's in HSE06 by +0.005 eV (+0.1%), and in DD-RSH-CAM by +0.012 eV (+0.2%).", "DD-RSH-CAM's share of exact exchange comes from the electronic permittivity in r²SCAN, and wasn't made self-consistent. Fitted to the screening in the random-phase approximation on r²SCAN's bands, its inverse range is 1.53 Å⁻¹.", "The search can still miss a lower structure. In 91 settled defects of a random sample, twelve further random starting structures at each charge that they held lowered the least energy at some Fermi level by over 0.1 eV in 11, in r²SCAN's first supercell. The median of those falls was 0.4 eV (17% of the gap), and the largest 1.9 eV. Counting unstable charges too, 27 of 424 states fell by over 0.1 eV. This record's values include no such further random structures.", "To scale any error here, 0.1 eV is 1.9% of this crystal's gap in HSE06. The tests and other runs of ours that the methods' notes cite mostly used earlier builds of the programs."], "on r²SCAN": ["Aligned by the mean electrostatic potential, HSE06's valence-band top lies 0.78 eV below r²SCAN's, and its conduction-band bottom 0.14 eV above r²SCAN's, whose gap is 4.39 eV with the supercell's settings. Unless it is said below, a deep level stays put while those edges move, so its depth changes by that edge's shift.", "With r²SCAN, VASP also relaxed the states that are stable or nearly so in a larger supercell, of 200 atoms whose images lie 14.2 Å apart, and corrected them likewise. That changed their energies by −0.08 eV at +1, +0.02 eV at 0 with the hole trapped, +0.03 eV at −1, −0.06 eV at −2 and −0.15 eV at −3. The results include those changes, while the structures are the first cell's. Any other charge takes the change of the nearest one that was repeated without a trapped carrier. Counting from the valence-band top, the first cell alone gave (+1/0) unsettled at 0.16 eV; (0/−1) at 0.62 eV; (−1/−2) at 4.96 eV; (−2/−3) at 5.26 eV.", "The level (+1/0) isn't settled, since if the localised hole comes out too deep, it comes out too near the valence band. The crossing (+1/−1) doesn't depend on that, and lies 0.44 eV above the valence-band top. At the level (0/−1) the hole is localised on a pair of O that were 2.68 Å apart. Its energy is taken from the orbital that it empties, in the distorted cell with that orbital filled, since r²SCAN would spread it out, and moves with the valence-band top from r²SCAN to HSE06.", "At a charge of −1, it has 12 O at 2.41 to 2.93 Å, where La had 12 O at 2.52 to 2.85 Å. At a charge of −2, with one unpaired electron and 55% of the atoms' spin on one Cd, it has 12 O at 2.64 to 2.91 Å, where La had 12 O at 2.52 to 2.85 Å. At a charge of +1, it has 8 O at 2.24 to 2.71 Å, where La had 12 O at 2.52 to 2.85 Å (of which 4 O are now 2.94 to 3.21 Å away), and lies 0.4 Å off the site, and one O atom has moved 1.2 Å off its site, and two O have formed a bond of 1.52 Å. At a charge of −3, it has 12 O at 2.75 to 2.93 Å and 8 Al at 3.27 Å, where La had 12 O at 2.52 to 2.85 Å and 8 Al at 3.28 Å. At a charge of 0 the defect has the localised hole. It is shared by two O, which close from 2.68 to 2.55 Å and hold 42% and 24% of its orbital.", "At a charge of 0 the defect can capture an electron from the conduction-band bottom, which frees 4.69 eV. The atoms then move, by 2.5 amu^½ Å in mass-weighted distance, and give 1.00 eV to phonons, so the emission peaks at 3.69 eV. That relaxation includes its change of +0.16 eV from the first supercell to the larger one in r²SCAN. Of the first supercell's 0.84 eV, 0.36 eV is the correction for the cell's size, mostly for the ions' polarisation beyond it. The motion and its forces are only those within the cell. By the forces that set off that motion, the phonons' mean energy is 59 meV, and so the Huang–Rhys factor is 17. That makes the band 0.57 eV wide at half its height in the cold, and 0.63 eV at 300 K. The two states' parabolas cross 3.4 eV up, which is the classical barrier to capture without light. Any error in HSE06's gap passes into these energies. Stiff modes rule the phonons' mean energy, so the Huang–Rhys factor is a lower bound. In our tests of an earlier version of this method in GaN, emission peaks were 0.15 to 0.9 eV too low, or 4 to 26% of its gap.", "Much of the conduction-band bottom lies on La, whose 4f levels r²SCAN misplaces, so the defect's levels are less sure than usual. That near the conduction-band bottom, and at so high a charge, (−2/−3) may not lie in the gap at all, given the error of the correction for the cell's size.", "By this method a hole also traps itself in the perfect crystal, by 0.36 eV, so no more than the rest of its depth binds it to the defect.", "These numbers aren't settled, and are only for information. Counted from the valence-band top, the runs put the level (+1/0) at 0.26 eV.", "O₂ is taken as no richer than at 1000 K and 1 bar, and all else is at 0 K. With the Fermi level less than 2.63 eV below the conduction-band bottom its energy is below zero, so it would form until it had pushed the Fermi level back.", "The size correction reaches 1.6 eV in the first supercell, so the energy at a charge of −3 is less sure. The charge 0 is stable by only 0.19 eV, which is within this method's error, so it may not be stable at all. HSE06 often makes so wide a gap too narrow, by a few tenths of an eV or, in the widest, by over 2 eV, so levels may lie further from one edge or both than is given, and one just inside the true gap may be missed. The edges' error also passes into the formation energies of charged states, and of those with a shallow or localised carrier.", "The chemical potentials rest on energies at 0 K in r²SCAN, by our DFT code, of the elements, the host and any competing phases, each relaxed within its symmetry and searched for lower magnetic states in small cells. Those phases were picked from lists of known and predicted crystals by earlier calculations and learned potentials' estimates, so one may have been missed. Unmeasured cells that seem to be only the host with a little of the guest weren't counted.", "Between the charges +1 and −1 this Cd's Bader charge changes by only 0.02 e, so the carriers that make that difference probably lie mostly on the host's atoms."], "on HSE06": ["Our DFT code then relaxed the perfect cell and five of the defect's structures in HSE06, on the same lattice. The perfect cell's atoms moved by up to 0.03 Å, which gained 0.03 eV, and the defect's structures were given the same moves beforehand. The valence-band top and the gap of 5.48 eV are HSE06's by our DFT code for the crystal's own cell, whose atoms were relaxed likewise, but on a k-mesh and with its symmetry kept. That widened the gap by 0.16 eV.", "At each structure's end our DFT code searched for a lower electronic state, with the net spin free. The atoms were held in that search, so it can miss a state that is lower only once they have moved. For the states that count it found none more than 0.03 eV lower.", "With r²SCAN, VASP also relaxed the states that are stable or nearly so in a larger supercell, of 200 atoms whose images lie 14.2 Å apart, and corrected them likewise. That changed their energies by −0.08 eV at +1, +0.02 eV at 0, +0.03 eV at −1, −0.06 eV at −2 and −0.15 eV at −3. HSE06 wasn't run in that cell, and its energies at those charges are given the same changes. Any other charge takes the change of the nearest one that was repeated without a trapped carrier. Where its own hole is spread and not trapped, that state takes the change of the one without it.", "As the Fermi level rises through the gap, the defect's charge goes from +1 to −1, then −2, then −3. (+1/−1) lies 0.57 eV above the valence-band top and 4.91 eV below the conduction-band bottom. It takes more than one electron at once (negative U), and there the charge 0 lies 0.24 eV higher. (−1/−2) lies 4.93 eV above the valence-band top and 0.55 eV below the conduction-band bottom. (−2/−3) lies 5.17 eV above the valence-band top and 0.31 eV below the conduction-band bottom.", "Counting from the valence-band top, the study from r²SCAN's energies, in HSE06's gap of 5.32 eV on r²SCAN's structure, has (+1/0) unsettled at 0.25 eV; (0/−1) at 0.63 eV; (−1/−2) at 4.88 eV; (−2/−3) at 5.16 eV. That study's energy at a charge of 0 isn't plain r²SCAN's, whose self-interaction tends to spread a carrier. The trapped hole's energy is taken from its orbital, as calculated in the same structure without that carrier.", "At a charge of −1, it has 12 O at 2.38 to 2.95 Å, where La had 12 O at 2.49 to 2.87 Å. At a charge of −2, with one unpaired electron and 51% of the atoms' spin on one Cd, it has 12 O at 2.63 to 2.93 Å, where La had 12 O at 2.49 to 2.87 Å. At a charge of −3, it has 12 O at 2.76 to 2.95 Å and 8 Al at 3.27 Å, where La had 12 O at 2.49 to 2.87 Å and 8 Al at 3.28 Å.", "The defect's own relaxation in HSE06 gained 0.06 eV at +1, 0.02 eV at 0, 0.01 eV at −1, 0.01 eV at −2 and 0.03 eV at −3. With self-interaction taken out, the study in r²SCAN traps a hole 0.63 eV from the valence-band top, at a charge of 0. Methods can differ by half an eV or more on such a carrier, even on one structure.", "The following capture's numbers are only for information, and aren't settled, since one of its two states isn't counted as stable. At a charge of 0 the defect can capture an electron from the conduction-band bottom, which frees 5.15 eV. The atoms then move, by 2.5 amu^½ Å in mass-weighted distance, and give 1.10 eV to phonons, so the emission peaks at 4.06 eV. That relaxation includes its change of +0.16 eV from the first supercell to the larger one in r²SCAN. Of the first supercell's 0.94 eV, 0.36 eV is the correction for the cell's size, mostly for the ions' polarisation beyond it. The motion and its forces are only those within the cell. By the forces that set off that motion, the phonons' mean energy is 61 meV, and so the Huang–Rhys factor is 18. That makes the band 0.61 eV wide at half its height in the cold, and 0.67 eV at 300 K. The two states' parabolas cross 3.8 eV up, which is the classical barrier to capture without light. Any error in HSE06's gap passes into these energies. This capture is at the level (0/−1), 0.33 eV above the valence-band top and 5.15 eV below the conduction-band bottom. That isn't among the levels above, since the state at a charge of 0 misses being stable by 0.24 eV where it comes nearest. In that state, with one unpaired electron and 72% of the atoms' spin on two O, it has 12 O at 2.34 to 3.02 Å, where La had 12 O at 2.49 to 2.87 Å.", "Much of the conduction-band bottom lies on La, whose 4f levels r²SCAN misplaces, so the defect's levels are less sure than usual.", "HSE06 often makes so wide a gap too narrow, by a few tenths of an eV or, in the widest, by over 2 eV, so levels may lie further from one edge or both than is given, and one just inside the true gap may be missed."], "on DD-RSH-CAM": ["Our DFT code then relaxed the perfect cell and five of the defect's structures in DD-RSH-CAM, on the same lattice. The perfect cell's atoms moved by up to 0.02 Å, which gained 0.02 eV, and the defect's structures were given the same moves beforehand. The valence-band top and the gap of 6.42 eV are DD-RSH-CAM's by our DFT code for the crystal's own cell, whose atoms were relaxed likewise, but on a k-mesh and with its symmetry kept. That widened the gap by 0.10 eV. DD-RSH-CAM's share of exact exchange falls from 100% at short range to 23% at long range, which is the inverse of the crystal's electronic permittivity, and is half way between at 0.3 Å.", "At each structure's end our DFT code searched for a lower electronic state, with the net spin free. The atoms were held in that search, so it can miss a state that is lower only once they have moved. For the states that count it found none more than 0.03 eV lower.", "With r²SCAN, VASP also relaxed the states that are stable or nearly so in a larger supercell, of 200 atoms whose images lie 14.2 Å apart, and corrected them likewise. That changed their energies by −0.08 eV at +1, +0.02 eV at 0, +0.03 eV at −1, −0.06 eV at −2 and −0.15 eV at −3. DD-RSH-CAM wasn't run in that cell, and its energies at those charges are given the same changes. Any other charge takes the change of the nearest one that was repeated without a trapped carrier. Where its own hole is spread and not trapped, that state takes the change of the one without it.", "As the Fermi level rises through the gap, the defect's charge goes from +1 to −1, then −2, then −3. (+1/−1) lies 1.36 eV above the valence-band top and 5.06 eV below the conduction-band bottom. It takes more than one electron at once (negative U), and there the charge 0 lies 0.26 eV higher. (−1/−2) lies 5.66 eV above the valence-band top and 0.76 eV below the conduction-band bottom. (−2/−3) lies 5.94 eV above the valence-band top and 0.48 eV below the conduction-band bottom.", "Counting from the valence-band top, the study from r²SCAN's energies, in HSE06's gap of 5.3 eV, has (+1/0) unsettled at 0.25 eV; (0/−1) at 0.63 eV; (−1/−2) at 4.88 eV; (−2/−3) at 5.16 eV. That puts (0/−1) 4.69 eV, (−1/−2) 0.44 eV and (−2/−3) 0.16 eV below HSE06's conduction-band bottom. That study's energy at a charge of 0 isn't plain r²SCAN's, whose self-interaction tends to spread a carrier. The trapped hole's energy is taken from its orbital, as calculated in the same structure without that carrier.", "At a charge of −1, it has 12 O at 2.39 to 2.94 Å, where La had 12 O at 2.51 to 2.86 Å. At a charge of −2, with one unpaired electron and 52% of the atoms' spin on one Cd, it has 12 O at 2.64 to 2.92 Å, where La had 12 O at 2.51 to 2.86 Å. At a charge of +1, it has 8 O at 2.25 to 2.71 Å, where La had 12 O at 2.51 to 2.86 Å (of which 4 O are now 2.94 to 3.23 Å away), and lies 0.4 Å off the site, and one O atom has moved 1.2 Å off its site, and two O have formed a bond of 1.46 Å. At a charge of −3, it has 12 O at 2.76 to 2.95 Å and 8 Al at 3.27 Å, where La had 12 O at 2.51 to 2.86 Å and 8 Al at 3.28 Å.", "The defect's own relaxation in DD-RSH-CAM gained 0.09 eV at +1, 0.08 eV at 0, 0.01 eV at −1, 0.01 eV at −2 and 0.04 eV at −3. With self-interaction taken out, the study in r²SCAN traps a hole 0.63 eV from the valence-band top, at a charge of 0. Methods can differ by half an eV or more on such a carrier, even on one structure.", "The following capture's numbers are only for information, and aren't settled, since one of its two states isn't counted as stable. At a charge of 0 the defect can capture an electron from the conduction-band bottom, which frees 5.32 eV. Of that relaxation, 0.38 eV is the correction for the cell's size, mostly for the ions' polarisation beyond it. The motion and its forces are only those within the cell. By the forces that set off that motion, the phonons' mean energy is 63 meV, and so the Huang–Rhys factor is 20. That makes the band 0.66 eV wide at half its height in the cold, and 0.72 eV at 300 K. The two states' parabolas cross 3.4 eV up, which is the classical barrier to capture without light. Any error in DD-RSH-CAM's gap passes into these energies. This capture is at the level (0/−1), 1.10 eV above the valence-band top and 5.32 eV below the conduction-band bottom. That isn't among the levels above, since the state at a charge of 0 misses being stable by 0.26 eV where it comes nearest. In that state, with one unpaired electron and 67% of the atoms' spin on one O, it has 10 O at 2.35 to 3.03 Å, where La had 12 O at 2.51 to 2.86 Å (of which 2 O are now 2.89 to 2.91 Å away).", "Much of the conduction-band bottom lies on La, whose 4f levels r²SCAN misplaces, so the defect's levels are less sure than usual.", "In our tests on oxides of Zn, Cd or main-group metals, DD-RSH-CAM's gap was usually wider than the measured one, in nine of them by 0.7 eV on average. So this gap may be too wide, and levels may lie nearer one edge or both than is given."]}, "run_times": ["HSE06 single point, with a search for lower states, in our DFT code, 2 runs (80 atoms): 121 to 240 s each on 8 vCPUs (AMD EPYC).", "HSE06 relaxation, with a search for lower states, in our DFT code, 6 runs (80 atoms): 300 to 1,077 s each on 8 vCPUs (AMD EPYC, Intel Xeon).", "HSE06 band edges of the host in our DFT code (10 atoms): 9 s on 16 vCPUs (AMD EPYC).", "HSE06 relaxation of the host's own cell in our DFT code (10 atoms): 35 s on 8 vCPUs (Intel Xeon).", "HSE06 band edges of the host in our DFT code (10 atoms): 36 s on 8 vCPUs (Intel Xeon).", "DD-RSH-CAM single point, with a search for lower states, in our DFT code, 2 runs (80 atoms): 138 to 349 s each on 8 vCPUs (AMD EPYC).", "DD-RSH-CAM relaxation, with a search for lower states, in our DFT code, 6 runs (80 atoms): 354 to 2,469 s each on 8 vCPUs (AMD EPYC, Intel Xeon).", "DD-RSH-CAM band edges of the host in our DFT code (10 atoms): 19 s on 16 vCPUs (AMD EPYC).", "DD-RSH-CAM relaxation of the host's own cell in our DFT code (10 atoms): 54 s on 8 vCPUs (Intel Xeon).", "DD-RSH-CAM band edges of the host in our DFT code (10 atoms): 38 s on 8 vCPUs (AMD EPYC).", "HSE06 single point of a reference in our DFT code, 2 runs (2 to 4 atoms): 36 to 67 s each on 8 vCPUs (AMD EPYC).", "r²SCAN single point, with a search for lower states, in our DFT code, 6 runs (80 atoms): 41 to 174 s each on 8 vCPUs (AMD EPYC, Intel Xeon).", "r²SCAN single point of a reference in our DFT code, 2 runs (2 to 4 atoms): 3 to 5 s each on 8 vCPUs (AMD EPYC).", "G₀W₀ of the host in our DFT code (10 atoms): 23 s on 16 vCPUs (Intel Xeon).", "G₀W₀ of a doped supercell in our DFT code, 2 runs (80 atoms): 96 to 240 s each on 16 vCPUs (Intel Xeon)."]}